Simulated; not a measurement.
{"material": "ScB₂ on InAs(001)", "family": "metallic compounds on III–V and II–VI semiconductors", "design": {"semiconductor": "InAs", "face": "(001)", "contact": "ScB2"}, "name": "ScB₂ on InAs(001)", "semiconductor": "InAs", "semiconductor_face": "(001)", "contact": "ScB2", "contact_structure": "relaxed from COD 1510831", "contact_space_group": "P6/mmm", "spin": "none, so any magnetic order is left out", "terminating_element": null, "segregated_element": null, "method": "Periodic cells of alternating semiconductor and contact, each with two interfaces and its own orientation of the contact, which takes the strain. The learned potential PET-MAD chose each cell's endings and arrangement. Our DFT code then relaxed all but the semiconductor's middle in r²SCAN (PAW, 480 eV). A barrier joins r²SCAN's Fermi level to the bulk's HSE06 band edges through the electrostatic potential in that middle, with spin–orbit coupling in the valence edge. It and the interface energy are means of the cell's two interfaces. The interface energy is against the bulk semiconductor and the strained contact, whose strain energy is the learned potential's, at the chemical potentials given, which are in the middle of any range that is left free, and against the pure element for any added atoms. That with no reservoir has each cell at the potentials that favour it least, of those that the two crystals allow. A relaxation has settled once its forces are under 0.12 eV/Å and the next step promises under 0.03 eV, or once they are under 0.35 eV/Å and two steps have gained under 0.03 eV.", "check_against_measurements": {"summary": "This method failed its comparison with measurements on such contacts. Against 47 published barriers of cleanly laid contacts on III–V crystals, nearly all pure metals and two on an antimony-covered face, it was 0.30 eV off (root mean square), and 0.19 eV too low on average. The difference between two contacts on one crystal was 0.22 eV off, which is worse than the 0.17 eV of predicting none, though the difference between two semiconductors under one metal did beat that. These compounds, the ordered alloys and interface energies are unchecked. So these values are this method's, and aren't known to be a real contact's.", "properties": {}}, "notes": ["with one cell, the barrier is that of the arrangement found, and another search could give a different one", "arsenic's chemical potential is against its layers as r²SCAN relaxed them, which lie much further apart than in grey arsenic", "every interface is clean and at 0 K; the search lets the outer 3 to 4 Å of each crystal mix, which for a reactive metal can take up most or all of the contact, as that may be only 11 Å thick", "the search is short and can miss the lowest arrangement, and the barriers have no image lowering or band bending", "the k-mesh is shifted to leave out the zone's centre, so states at a band's very edge aren't sampled; a negative barrier means that the Fermi level lies in the band, and its size is rough", "VASP supplied the band edges' small steps from the k-mesh to the true extrema, and the spin–orbit shift"], "caution": "Some of these results are doubtful; see the notes after them.", "electron_barrier_eV": -0.39, "hole_barrier_eV": 0.63, "hse06_band_gap_eV": 0.25, "interface_energy_J_per_m2": 0.91, "interface_energy_with_no_reservoir_J_per_m2": 2.12, "values_are": "means over the cells", "cells_without_a_result": 0, "barrier_standard_error_eV": 0.14, "barrier_standard_error_is": "from the 0.14 eV by which such a contact's cells usually scatter", "chemical_potentials_against_the_elements_eV": {"In": -0.39, "As": -0.39, "Sc": -1.37, "B": -0.69}, "cells": [{"contact_face": "(10-10)", "contact_strains_percent": [2.3, -1.2], "area_angstrom2": 111.9, "formula": "As56B100In48Sc60", "electron_barrier_eV": -0.39, "hole_barrier_eV": 0.63, "interface_energy_J_per_m2": 0.91, "k_mesh": [4, 2, 1], "largest_force_eV_per_angstrom": 0.046, "relaxation_settled": true, "thickest_mixed_layer_angstrom": 0.0, "contact_atoms": 160, "contact_atoms_over_3.6_angstrom_from_the_semiconductors": 105, "structure_from_the_learned_potential": {"lattice_angstrom": [[4.319, 8.638, 0.0], [-8.638, 8.638, 0.0], [1.472, 4.734, 41.149]], "species": ["Sc", "Sc", "Sc", "Sc", "Sc", "Sc", "Sc", "Sc", "Sc", "Sc", "B", "B", "B", "B", "B", "B", "B", "B", "B", "B", "B", "B", "B", "B", "B", "B", "B", "B", "B", "B", "Sc", "Sc", "Sc", "Sc", "Sc", "Sc", "Sc", "Sc", "Sc", "Sc", "As", "As", "As", "As", "As", "As", "As", "In", "In", "In", "In", "In", "In", "As", "As", "As", "As", "As", "As", "In", "In", "In", "In", "In", "In", "As", "As", "As", "As", "As", "As", "In", "In", "In", "In", "In", "In", "As", "As", "As", "As", "As", "As", "In", "In", "In", "In", "In", "In", "As", "As", "As", "As", "As", "As", "In", "In", "In", "In", "In", "In", "As", "As", "As", "As", "As", "As", "In", "In", "In", "In", "In", "In", "As", "As", "As", "As", "As", "As", "In", "In", "In", "In", "In", "In", "As", "As", "As", "As", "As", "As", "In", "In", "In", "In", "In", "In", "As", "As", "As", "As", "As", "As", "As", "Sc", "Sc", "Sc", "Sc", "Sc", "Sc", "Sc", "Sc", "Sc", "Sc", "B", "B", "B", "B", "B", "B", "B", "B", "B", "B", "B", "B", "B", "B", "B", "B", "B", "B", "B", "B", "Sc", "Sc", "Sc", "Sc", "Sc", "Sc", "Sc", "Sc", "Sc", "Sc", "B", "B", "B", "B", "B", "B", "B", "B", "B", "B", "B", "B", "B", "B", "B", "B", "B", "B", "B", "B", "Sc", "Sc", "Sc", "Sc", "Sc", "Sc", "Sc", "Sc", "Sc", "Sc", "B", "B", "B", "B", "B", "B", "B", "B", "B", "B", "B", "B", "B", "B", "B", "B", "B", "B", "B", "B", "Sc", "Sc", "Sc", "Sc", "Sc", "Sc", "Sc", "Sc", "Sc", "Sc", "B", "B", "B", "B", "B", "B", "B", "B", "B", "B", "B", "B", "B", "B", "B", "B", "B", "B", "B", "B"], "cartesian_positions_angstrom": [[-2.164, 15.108, -17.329], [-1.298, 11.657, -17.307], [-7.349, 9.923, -17.308], [-4.324, 10.79, -17.302], [-2.594, 3.879, -17.283], [2.585, 9.063, -17.283], [-5.185, 14.244, -17.283], [-3.463, 7.336, -17.282], [0.424, 4.746, -17.259], [-0.434, 8.197, -17.259], [-3.231, 12.943, -16.413], [-5.42, 8.631, -16.413], [-4.104, 16.403, -16.394], [-4.548, 5.17, -16.393], [-0.667, 2.59, -16.362], [0.653, 10.348, -16.363], [-6.27, 12.095, -16.353], [-2.382, 9.481, -16.353], [-1.517, 6.044, -16.304], [1.503, 6.896, -16.304], [-6.925, 8.211, -15.597], [-1.726, 13.367, -15.596], [2.154, 10.79, -15.579], [-0.007, 6.471, -15.532], [-4.747, 12.518, -15.545], [-3.908, 9.06, -15.545], [0.855, 3.022, -15.518], [-0.872, 9.917, -15.518], [-3.046, 5.631, -15.514], [3.031, 7.307, -15.514], [0.196, 12.067, -14.601], [-0.204, 0.872, -14.604], [-5.095, 6.909, -14.591], [-5.853, 10.35, -14.59], [-2.797, 11.229, -14.587], [-3.554, 14.67, -14.59], [-1.126, 4.26, -14.472], [1.121, 8.686, -14.471], [-1.968, 7.774, -14.458], [1.959, 5.168, -14.459], [-4.041, 8.999, -13.377], [-4.612, 12.582, -13.378], [3.301, 7.46, -13.308], [-3.314, 5.486, -13.307], [-0.8, 10.046, -13.247], [0.786, 2.894, -13.243], [-0.003, 6.474, -13.17], [2.159, 10.78, -11.93], [-2.166, 15.11, -11.843], [-2.785, 10.748, -11.215], [-5.841, 10.832, -11.236], [-1.931, 6.385, -11.191], [1.93, 6.54, -11.192], [-2.14, 13.056, -10.043], [-6.496, 8.53, -10.048], [2.095, 8.84, -9.982], [-2.099, 4.089, -9.981], [-2.179, 8.577, -9.82], [-6.455, 12.99, -9.82], [-0.001, 12.934, -8.478], [-0.001, 0.015, -8.482], [-4.209, 13.034, -8.358], [-4.43, 8.554, -8.36], [-0.022, 4.266, -8.336], [0.021, 8.681, -8.334], [0.006, 2.107, -6.869], [0.001, 6.473, -6.89], [-0.004, 10.839, -6.869], [-4.321, 6.405, -6.877], [-4.318, 10.793, -6.923], [-4.315, 15.184, -6.878], [-6.478, 6.478, -5.344], [-6.478, 10.797, -5.344], [2.16, 6.478, -5.344], [-2.16, 2.16, -5.344], [-2.16, 6.478, -5.344], [-2.16, 10.797, -5.344], [-6.478, 8.638, -3.818], [-6.478, 12.957, -3.818], [2.16, 8.638, -3.818], [-2.16, 4.319, -3.818], [-2.16, 8.638, -3.818], [-2.16, 12.957, -3.818], [0.0, 12.957, -2.29], [-4.319, 8.638, -2.29], [-4.319, 12.957, -2.29], [-4.319, 17.276, -2.29], [0.0, 4.319, -2.29], [0.0, 8.638, -2.29], [-4.319, 6.478, -0.764], [-4.319, 10.797, -0.764], [-4.319, 15.116, -0.764], [0.0, 2.16, -0.764], [0.0, 6.478, -0.764], [0.0, 10.797, -0.764], [-2.16, 2.16, 0.764], [-2.16, 6.478, 0.764], [-2.16, 10.797, 0.764], [-2.16, 15.116, 0.764], [-6.478, 10.797, 0.764], [2.16, 6.478, 0.764], [-2.16, 4.319, 2.29], [-2.16, 8.638, 2.29], [-2.16, 12.957, 2.29], [-6.478, 8.638, 2.29], [-6.478, 12.957, 2.29], [2.16, 8.638, 2.29], [-4.319, 17.276, 3.818], [0.0, 4.319, 3.818], [0.0, 8.638, 3.818], [0.0, 12.957, 3.818], [-4.319, 8.638, 3.818], [-4.319, 12.957, 3.818], [0.0, 2.16, 5.344], [0.0, 6.478, 5.344], [0.0, 10.797, 5.344], [-4.319, 6.478, 5.344], [-4.319, 10.797, 5.344], [-4.319, 15.116, 5.344], [-2.155, 15.051, 6.864], [-6.479, 10.812, 6.886], [2.155, 6.556, 6.868], [2.194, 10.809, 6.855], [-2.16, 6.48, 6.81], [-2.194, 10.794, 6.851], [-2.038, 8.605, 8.371], [-2.287, 4.358, 8.378], [-6.543, 8.578, 8.403], [-6.424, 13.035, 8.413], [-2.319, 12.906, 8.473], [2.298, 8.699, 8.486], [-4.266, 8.462, 9.763], [-0.066, 4.536, 9.778], [-0.117, 12.265, 9.819], [0.092, 9.334, 9.834], [-4.287, 16.699, 10.158], [-4.361, 13.537, 10.173], [0.963, 7.379, 11.714], [-5.358, 5.523, 11.722], [-2.952, 10.045, 11.733], [-1.435, 2.872, 11.734], [-2.202, 6.454, 11.782], [-6.207, 9.01, 11.81], [1.811, 3.904, 11.813], [-4.159, 7.739, 12.91], [-0.242, 5.167, 12.913], [-2.955, 15.482, 12.939], [2.872, 6.063, 12.953], [-1.092, 8.653, 12.966], [-3.304, 4.25, 12.967], [-4.984, 11.212, 12.987], [0.586, 1.701, 12.99], [1.915, 9.467, 13.017], [-1.99, 12.079, 13.025], [-2.204, 6.45, 13.94], [0.825, 7.315, 13.954], [-5.229, 5.586, 13.956], [-3.074, 9.891, 13.964], [-1.332, 3.007, 13.965], [-6.106, 9.035, 13.984], [1.697, 3.865, 13.986], [-0.041, 10.77, 13.987], [3.848, 8.182, 14.009], [-3.93, 13.36, 14.012], [-0.689, 6.886, 14.777], [-3.717, 6.016, 14.779], [-4.585, 9.465, 14.788], [0.178, 3.436, 14.792], [2.34, 7.749, 14.81], [-2.426, 13.79, 14.811], [-1.546, 10.338, 14.813], [-7.612, 8.603, 14.814], [1.46, 11.199, 14.814], [-5.432, 12.938, 14.816], [-5.661, 7.31, 15.708], [1.258, 5.596, 15.709], [-2.634, 8.176, 15.706], [-1.769, 4.729, 15.708], [0.389, 9.054, 15.722], [-0.472, 12.489, 15.723], [-6.52, 10.772, 15.723], [-0.902, 1.264, 15.728], [-3.501, 11.643, 15.727], [-4.361, 15.091, 15.733], [-1.558, 10.333, 16.639], [-0.688, 6.882, 16.614], [0.172, 3.434, 16.625], [-5.444, 12.931, 16.643], [-4.578, 9.467, 16.622], [-3.717, 6.019, 16.615], [1.472, 11.205, 16.642], [2.328, 7.744, 16.64], [-7.6, 8.608, 16.643], [-2.415, 13.796, 16.64], [-3.067, 9.903, 17.528], [-2.203, 6.45, 17.519], [-1.34, 2.999, 17.532], [1.681, 3.862, 17.53], [-6.09, 9.039, 17.528], [-5.224, 5.586, 17.528], [-0.043, 10.77, 17.538], [0.818, 7.316, 17.528], [3.841, 8.179, 17.538], [-3.93, 13.362, 17.537], [-4.145, 7.747, 18.427], [-3.281, 4.295, 18.434], [1.901, 9.479, 18.44], [0.604, 1.704, 18.434], [-2.849, 15.524, 18.436], [-1.985, 12.068, 18.436], [-1.122, 8.612, 18.432], [-0.26, 5.16, 18.43], [2.763, 6.024, 18.436], [-5.01, 11.203, 18.431], [-3.066, 9.904, 19.336], [-2.203, 6.45, 19.334], [-1.341, 2.998, 19.344], [1.68, 3.861, 19.337], [-6.09, 9.041, 19.335], [-5.224, 5.587, 19.337], [-0.043, 10.77, 19.345], [0.818, 7.316, 19.339], [3.841, 8.18, 19.342], [-3.93, 13.362, 19.338], [-4.578, 9.472, 20.237], [-3.714, 6.016, 20.244], [1.467, 11.203, 20.256], [0.167, 3.428, 20.247], [-7.605, 8.611, 20.243], [-2.417, 13.793, 20.243], [-1.553, 10.339, 20.247], [-0.693, 6.883, 20.244], [2.329, 7.751, 20.248], [-5.445, 12.931, 20.239], [-5.657, 7.315, 21.141], [-0.473, 12.5, 21.154], [0.388, 9.048, 21.153], [-0.909, 1.273, 21.154], [-4.363, 15.095, 21.143], [-3.497, 11.637, 21.137], [-2.633, 8.18, 21.142], [-1.772, 4.725, 21.152], [1.25, 5.592, 21.143], [-6.524, 10.773, 21.136], [-4.578, 9.473, 22.036], [-3.715, 6.014, 22.057], [1.467, 11.203, 22.076], [0.167, 3.427, 22.058], [-7.606, 8.613, 22.048], [-2.417, 13.793, 22.049], [-1.554, 10.34, 22.058], [-0.694, 6.883, 22.054], [2.329, 7.754, 22.058], [-5.446, 12.931, 22.037], [-6.094, 9.039, 22.928], [-5.224, 5.58, 22.962], [-0.044, 10.774, 22.977], [-1.343, 2.994, 22.977], [3.836, 8.188, 22.962], [-3.931, 13.366, 22.928], [-3.062, 9.909, 22.936], [-2.205, 6.443, 22.948], [0.818, 7.324, 22.948], [1.674, 3.858, 22.936]]}, "structure_relaxed_in_r2scan": {"lattice_angstrom": [[4.319, 8.638, 0.0], [-8.638, 8.638, 0.0], [1.475, 4.735, 41.14]], "species": ["Sc", "Sc", "Sc", "Sc", "Sc", "Sc", "Sc", "Sc", "Sc", "Sc", "B", "B", "B", "B", "B", "B", "B", "B", "B", "B", "B", "B", "B", "B", "B", "B", "B", "B", "B", "B", "Sc", "Sc", "Sc", "Sc", "Sc", "Sc", "Sc", "Sc", "Sc", "Sc", "As", "As", "As", "As", "As", "As", "As", "In", "In", "In", "In", "In", "In", "As", "As", "As", "As", "As", "As", "In", "In", "In", "In", "In", "In", "As", "As", "As", "As", "As", "As", "In", "In", "In", "In", "In", "In", "As", "As", "As", "As", "As", "As", "In", "In", "In", "In", "In", "In", "As", "As", "As", "As", "As", "As", "In", "In", "In", "In", "In", "In", "As", "As", "As", "As", "As", "As", "In", "In", "In", "In", "In", "In", "As", "As", "As", "As", "As", "As", "In", "In", "In", "In", "In", "In", "As", "As", "As", "As", "As", "As", "In", "In", "In", "In", "In", "In", "As", "As", "As", "As", "As", "As", "As", "Sc", "Sc", "Sc", "Sc", "Sc", "Sc", "Sc", "Sc", "Sc", "Sc", "B", "B", "B", "B", "B", "B", "B", "B", "B", "B", "B", "B", "B", "B", "B", "B", "B", "B", "B", "B", "Sc", "Sc", "Sc", "Sc", "Sc", "Sc", "Sc", "Sc", "Sc", "Sc", "B", "B", "B", "B", "B", "B", "B", "B", "B", "B", "B", "B", "B", "B", "B", "B", "B", "B", "B", "B", "Sc", "Sc", "Sc", "Sc", "Sc", "Sc", "Sc", "Sc", "Sc", "Sc", "B", "B", "B", "B", "B", "B", "B", "B", "B", "B", "B", "B", "B", "B", "B", "B", "B", "B", "B", "B", "Sc", "Sc", "Sc", "Sc", "Sc", "Sc", "Sc", "Sc", "Sc", "Sc", "B", "B", "B", "B", "B", "B", "B", "B", "B", "B", "B", "B", "B", "B", "B", "B", "B", "B", "B", "B"], "cartesian_positions_angstrom": [[-2.166, 15.109, -17.311], [-1.3, 11.658, -17.296], [-7.35, 9.926, -17.296], [-4.324, 10.791, -17.296], [-2.595, 3.881, -17.267], [2.584, 9.061, -17.267], [-5.186, 14.247, -17.28], [-3.463, 7.334, -17.282], [0.425, 4.742, -17.246], [-0.436, 8.201, -17.244], [-3.236, 12.944, -16.421], [-5.414, 8.638, -16.421], [-4.1, 16.405, -16.4], [-4.547, 5.176, -16.398], [-0.658, 2.587, -16.372], [0.646, 10.356, -16.373], [-6.265, 12.095, -16.355], [-2.384, 9.486, -16.355], [-1.524, 6.047, -16.303], [1.512, 6.897, -16.302], [-6.921, 8.218, -15.597], [-1.727, 13.365, -15.597], [2.155, 10.789, -15.581], [-0.006, 6.472, -15.517], [-4.738, 12.515, -15.543], [-3.913, 9.066, -15.544], [0.855, 3.031, -15.515], [-0.868, 9.912, -15.517], [-3.056, 5.632, -15.511], [3.044, 7.31, -15.51], [0.184, 12.075, -14.591], [-0.194, 0.87, -14.594], [-5.108, 6.912, -14.564], [-5.858, 10.346, -14.59], [-2.792, 11.234, -14.59], [-3.541, 14.671, -14.565], [-1.122, 4.258, -14.478], [1.112, 8.684, -14.48], [-1.974, 7.78, -14.465], [1.961, 5.163, -14.464], [-4.029, 9.006, -13.356], [-4.619, 12.578, -13.358], [3.311, 7.475, -13.29], [-3.322, 5.472, -13.291], [-0.801, 10.055, -13.216], [0.789, 2.886, -13.213], [-0.005, 6.471, -13.169], [2.14, 10.798, -12.085], [-2.164, 15.112, -11.831], [-2.859, 10.787, -11.166], [-5.761, 10.8, -11.174], [-1.953, 6.372, -11.202], [1.946, 6.576, -11.2], [-2.116, 13.074, -10.009], [-6.518, 8.518, -10.013], [2.081, 8.884, -9.997], [-2.084, 4.067, -9.993], [-2.164, 8.584, -9.842], [-6.47, 13.0, -9.846], [0.033, 12.942, -8.481], [-0.031, 0.013, -8.486], [-4.23, 13.043, -8.381], [-4.408, 8.549, -8.382], [-0.013, 4.279, -8.351], [0.016, 8.672, -8.349], [0.003, 2.117, -6.865], [0.0, 6.475, -6.87], [-0.003, 10.836, -6.864], [-4.317, 6.414, -6.858], [-4.319, 10.796, -6.918], [-4.321, 15.18, -6.86], [-6.478, 6.478, -5.344], [-6.478, 10.797, -5.344], [2.16, 6.478, -5.344], [-2.16, 2.16, -5.344], [-2.16, 6.478, -5.344], [-2.16, 10.797, -5.344], [-6.478, 8.638, -3.818], [-6.478, 12.957, -3.818], [2.16, 8.638, -3.818], [-2.16, 4.319, -3.818], [-2.16, 8.638, -3.818], [-2.16, 12.957, -3.818], [0.0, 12.957, -2.29], [-4.319, 8.638, -2.29], [-4.319, 12.957, -2.29], [-4.319, 17.276, -2.29], [0.0, 4.319, -2.29], [0.0, 8.638, -2.29], [-4.319, 6.478, -0.764], [-4.319, 10.797, -0.764], [-4.319, 15.116, -0.764], [0.0, 2.16, -0.764], [0.0, 6.478, -0.764], [0.0, 10.797, -0.764], [-2.16, 2.16, 0.764], [-2.16, 6.478, 0.764], [-2.16, 10.797, 0.764], [-2.16, 15.116, 0.764], [-6.478, 10.797, 0.764], [2.16, 6.478, 0.764], [-2.16, 4.319, 2.29], [-2.16, 8.638, 2.29], [-2.16, 12.957, 2.29], [-6.478, 8.638, 2.29], [-6.478, 12.957, 2.29], [2.16, 8.638, 2.29], [-4.319, 17.276, 3.818], [0.0, 4.319, 3.818], [0.0, 8.638, 3.818], [0.0, 12.957, 3.818], [-4.319, 8.638, 3.818], [-4.319, 12.957, 3.818], [0.0, 2.16, 5.344], [0.0, 6.478, 5.344], [0.0, 10.797, 5.344], [-4.319, 6.478, 5.344], [-4.319, 10.797, 5.344], [-4.319, 15.116, 5.344], [-2.158, 15.079, 6.889], [-6.478, 10.803, 6.91], [2.158, 6.514, 6.894], [2.201, 10.801, 6.884], [-2.159, 6.475, 6.815], [-2.201, 10.793, 6.881], [-2.012, 8.591, 8.366], [-2.309, 4.364, 8.374], [-6.559, 8.59, 8.439], [-6.394, 13.006, 8.45], [-2.317, 12.93, 8.473], [2.305, 8.665, 8.481], [-4.244, 8.444, 9.752], [-0.076, 4.523, 9.759], [-0.131, 12.225, 9.843], [0.113, 9.361, 9.854], [-4.339, 16.675, 10.259], [-4.291, 13.533, 10.288], [0.943, 7.383, 11.703], [-5.341, 5.525, 11.708], [-2.956, 10.059, 11.699], [-1.443, 2.862, 11.702], [-2.204, 6.464, 11.751], [-6.203, 9.027, 11.793], [1.805, 3.892, 11.798], [-4.16, 7.748, 12.929], [-0.249, 5.166, 12.925], [-2.947, 15.479, 12.934], [2.866, 6.073, 12.939], [-1.096, 8.669, 12.979], [-3.304, 4.246, 12.982], [-4.976, 11.229, 12.999], [0.572, 1.689, 13.004], [1.901, 9.475, 13.009], [-1.983, 12.076, 13.012], [-2.204, 6.458, 13.925], [0.829, 7.316, 13.939], [-5.233, 5.597, 13.94], [-3.067, 9.898, 13.947], [-1.339, 3.016, 13.947], [-6.108, 9.052, 13.959], [1.7, 3.861, 13.962], [-0.042, 10.776, 13.994], [3.842, 8.19, 14.014], [-3.926, 13.364, 14.018], [-0.689, 6.889, 14.774], [-3.714, 6.025, 14.775], [-4.584, 9.469, 14.783], [0.178, 3.444, 14.786], [2.336, 7.759, 14.81], [-2.422, 13.792, 14.811], [-1.55, 10.35, 14.819], [-7.608, 8.602, 14.818], [1.466, 11.201, 14.822], [-5.436, 12.95, 14.817], [-5.654, 7.317, 15.697], [1.25, 5.598, 15.699], [-2.637, 8.183, 15.7], [-1.767, 4.73, 15.697], [0.388, 9.055, 15.713], [-0.473, 12.496, 15.714], [-6.522, 10.775, 15.719], [-0.902, 1.272, 15.715], [-3.502, 11.641, 15.716], [-4.362, 15.095, 15.717], [-1.567, 10.336, 16.631], [-0.691, 6.886, 16.608], [0.172, 3.439, 16.615], [-5.45, 12.937, 16.637], [-4.578, 9.473, 16.612], [-3.713, 6.026, 16.608], [1.483, 11.213, 16.63], [2.322, 7.745, 16.627], [-7.593, 8.616, 16.636], [-2.407, 13.804, 16.626], [-3.067, 9.909, 17.524], [-2.202, 6.458, 17.509], [-1.337, 3.003, 17.527], [1.682, 3.865, 17.524], [-6.088, 9.047, 17.523], [-5.222, 5.596, 17.518], [-0.04, 10.776, 17.524], [0.817, 7.317, 17.523], [3.843, 8.179, 17.522], [-3.929, 13.37, 17.523], [-4.146, 7.749, 18.421], [-3.282, 4.297, 18.429], [1.9, 9.481, 18.433], [0.604, 1.708, 18.425], [-2.851, 15.526, 18.432], [-1.984, 12.071, 18.426], [-1.121, 8.614, 18.426], [-0.26, 5.161, 18.426], [2.765, 6.028, 18.429], [-5.01, 11.205, 18.423], [-3.066, 9.906, 19.332], [-2.202, 6.455, 19.328], [-1.337, 3.006, 19.337], [1.679, 3.864, 19.333], [-6.086, 9.048, 19.331], [-5.221, 5.592, 19.328], [-0.041, 10.775, 19.338], [0.818, 7.32, 19.335], [3.841, 8.184, 19.33], [-3.927, 13.369, 19.332], [-4.574, 9.479, 20.235], [-3.713, 6.022, 20.236], [1.47, 11.207, 20.254], [0.165, 3.432, 20.243], [-7.606, 8.614, 20.233], [-2.411, 13.802, 20.234], [-1.548, 10.345, 20.239], [-0.691, 6.887, 20.241], [2.331, 7.756, 20.24], [-5.445, 12.933, 20.232], [-5.655, 7.317, 21.142], [-0.471, 12.505, 21.152], [0.388, 9.049, 21.153], [-0.908, 1.274, 21.153], [-4.362, 15.097, 21.141], [-3.496, 11.64, 21.141], [-2.632, 8.184, 21.142], [-1.768, 4.725, 21.152], [1.248, 5.591, 21.144], [-6.524, 10.773, 21.139], [-4.575, 9.478, 22.037], [-3.713, 6.018, 22.049], [1.469, 11.206, 22.078], [0.168, 3.429, 22.054], [-7.606, 8.618, 22.039], [-2.412, 13.794, 22.039], [-1.548, 10.347, 22.051], [-0.692, 6.887, 22.057], [2.332, 7.76, 22.049], [-5.445, 12.936, 22.034], [-6.098, 9.043, 22.924], [-5.219, 5.585, 22.955], [-0.038, 10.781, 22.976], [-1.344, 2.996, 22.977], [3.838, 8.191, 22.956], [-3.92, 13.371, 22.923], [-3.05, 9.917, 22.937], [-2.21, 6.447, 22.947], [0.828, 7.33, 22.946], [1.67, 3.856, 22.936]]}}], "notes_on_the_results": {"notes": ["in cell 1 the two interfaces together are rich in the semiconductor's anions, as the search could choose among a face's endings and add atoms; a real contact with fewer to draw on could have another barrier", "at electron barriers under 0.11 eV the Fermi level is inside r²SCAN's own conduction band, whose electrons may hold the barrier up", "the search could add or remove atoms at the chemical potentials given, as if from a reservoir, and the interface energy includes what that gained; had the two crystals been their only source, with pure elements left over, the same cells would give 2.12 J/m², or less if those elements reacted in turn"]}, "run_times": ["structure search with the learned potential PET-MAD, 5 runs (117 to 264 atoms): 485 to 1,656 s each on 16 vCPUs (AMD EPYC, Intel Xeon).", "r²SCAN relaxation in our DFT code (264 atoms): 807 s on 60 vCPUs (Intel Xeon).", "r²SCAN single point in our DFT code (264 atoms): 550 s on 60 vCPUs (AMD EPYC)."]}